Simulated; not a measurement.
{"what": "Modifying a surface, as before an etch: OH replaced by Br, on a rearranged form of hydroxylated hexagonal La₂O₃(0001), with OH", "coverage": "3 exchanges in the cell, which is 2.5 per nm², or 1/3 for each (1×1) cell of the unreconstructed face", "series": "The coverage changes, through 1, 3, 6, 9 and 12 in the cell.", "method": "Plane-wave PAW DFT in our DFT code, with a smooth cutoff centred on 570 eV, a Γ-centred 2×2 mesh, a dipole correction, and Gaussian smearing of 0.02 eV, extrapolated to zero. Slabs and gases were relaxed in r²SCAN+rVV10. RPBE, rev-vdW-DF2 and HSE06 are single points on the r²SCAN+rVV10 structures and lattice, and of those only rev-vdW-DF2 has dispersion. The cell keeps the untreated lattice, so a modified layer can be strained. Energies have no zero-point, thermal or spin–orbit terms, and none is a barrier. Each slab's energy had a search for lower electronic states, spin-polarised ones included (a lighter one in HSE06). Each gas is the lowest of a few shapes, in each functional's own lowest spin, which needn't be the measured ground state.", "starting_surface": "La₃₆H₁₂O₆₀, over 120.3 Å². The slab was cut from the bulk crystal, with 2 layers of five planes, of which the lowest is held. Water was split on it, at places that were sought with the learned potential PET-MAD and ranked in r²SCAN+rVV10. Its top layer is an oxyhydroxide, with one OH in twelve buried. Its back is bare and relaxed. The ending has many forms. This is the lowest that a search found in this cell, and an adsorbate may bring about a lower one. All that, and any count in its name, describes the surface as it was first made. A further search with nothing added, on learned potentials and then in DFT, found a rearranged form, which is the start here. Its energy against the first, in eV a cell, is -0.18 in r²SCAN+rVV10, +0.01 in RPBE and -0.14 in rev-vdW-DF2. Back bonds broken: none. New ones: none. A real surface needn't have this form.", "search": "Basin hopping with short anneals, on the learned potentials PET-MAD-XS and PET-MAD-S (1.6), which have no spin, tried 5,614 structures, with the added atoms on the surface, in its bonds and beneath it. The lowest from a search that began on the surface as it was first made was a start and a candidate too. The lowest structures at a neighbouring coverage (after a further search) and with other added elements were also tried here, first on a learned potential. The structure shown was missed by this coverage's own search, and found by a further search from a neighbouring coverage's lowest. The surface's own atoms could move, but none was added or lost beyond the exchange, which fixes only the net composition. A structure didn't count if a molecule had come off (but for a hydride that hydrogen bonds hold), if two like added atoms had bonded, if one lay among the held atoms, or if it stood over 6 Å above the starting top. DFT calculated 19 of them and relaxed 19, with PET-MAD-S choosing the optimiser's steps. The lowest in this cell needn't be the real surface's form, nor one that it can reach.", "known_errors": "This surface's values haven't been checked against measurements. On elemental metals, r²SCAN+rVV10 overbound 14 measured adatoms by a mean 12% of their bonds (0.41 eV), and RPBE erred by 5%. Against nine measured enthalpies of reactions among main-group gases, the bare electronic energies were off by a mean 2% (0.16 eV) in r²SCAN+rVV10, 8% in RPBE, 5% in rev-vdW-DF2 and 2% in HSE06. Against four of tungsten's fluorides, which also lack spin–orbit coupling, r²SCAN+rVV10 overbound by a mean 7% (0.9 eV). Removal energies haven't been checked against measurements, and aren't etch rates. They can jump by several eV between coverages, with how well the hole heals. Of about 1,600 whose remaining atoms another calculation also reached, a fifth were over 10% lower with the rest in its lowest known form. RPBE's removal energies can be far below the others'. In one test each on Si, TiN and HfO₂, relaxing the slabs in RPBE at its own volume raised them by 1, 5 and 19% (up to 0.65 eV), which closed under a fifth of that difference. A second search, twice as hard and from another seed, ended over 0.05 eV a cell above or below the first in 3 of 78 plain overlayers, and in 33 of 76 rebuilt layers. Those 33 differed by a median 3% of the mean reaction energy (0.04 eV), and four by over 10%. On the same structures and one k-point, VASP differed from our DFT code by a mean 0.7% in both 173 reaction energies (0.01 eV) and 100 removal energies (0.03 eV). Lower structures can still have been missed. A rebuilt layer's shift of levels depends on the structure that its search ended in, which all the methods share. In 76 such layers a second search moved it by a mean 22% (0.24 eV) in r²SCAN+rVV10, and by up to 2 eV, with a change of sign. It moved 78 plain overlayers' shifts by a mean 4%, and seven of those by 0.05 to 0.5 eV.", "lowest_structure_in_r²SCAN+rVV10": "Back bonds broken in the cell, besides those of the atoms that were exchanged: 2. Added atoms that lie beneath a neighbour: 0. New bonds among the surface's own atoms: 6 La–O. These changes count from a shifted, turned or mirrored copy of the starting surface, which is nearer to this structure.", "reaction_energies_eV (negative is downhill)": [{"reaction": "OH(surface) + HBr(g) → Br(surface) + H₂O(g)", "mean_from_the_starting_surface": {"r²SCAN+rVV10": -1.34, "RPBE": -1.12, "rev-vdW-DF2": -1.22, "HSE06": -1.28}, "methods_on_its_sign": "they agree", "mean_from_1_to_3_in_the_cell": {"r²SCAN+rVV10": -1.16, "RPBE": -1.11, "rev-vdW-DF2": -1.08, "HSE06": -1.13}}, {"reaction": "OH(surface) + 1/2 Br₂(g) → Br(surface) + 1/2 O₂(g) + 1/2 H₂(g)", "mean_from_the_starting_surface": {"r²SCAN+rVV10": 0.62, "RPBE": 0.77, "rev-vdW-DF2": 0.77, "HSE06": 0.79}, "methods_on_its_sign": "they agree"}], "the_modified_layer": {"about": "All in r²SCAN+rVV10, as means over each group. For the surface's own atoms, two numbers are the values before and after the modification. Bonds are judged by distance. A back bond joins two of the starting surface's atoms, other than H and terminal groups, and counts as broken once it's 25% longer or another atom has gone into it. ICOHP (more negative for a stronger covalent bond, and not a bond energy) and the bond order ICOBI come from our DFT code's own, still provisional projection, and compare only between bonds of the same elements. Bader's charges are left out where their basins are in doubt. Löwdin's depend on the projection, and show only trends. An H on an anion can lie near enough to La to count as bonded to it, here and in the removals, which is only a contact.", "added_atoms": [{"atoms": "3 Br, bonded to 3 La", "height_over_those_Å": 2.1, "Bader_charge_e": -0.78, "Löwdin_charge_e": -0.41, "Br–La": {"length_Å": 3.251, "range_Å": [3.2, 3.35], "ICOHP_eV": -1.81, "ICOBI": 0.31}}], "lowest_and_highest_added_atom_over_the_starting_top_Å": [-0.32, -0.18], "mean_distance_to_the_nearest_like_added_atom_Å": {"Br": 6.31}, "the_surface's_atoms": [{"atoms": "9 La, bonded to 1 Br of the added atoms", "rise_Å": 0.06, "Bader_charge_e": [2.15, 2.13], "change_of_Löwdin_charge_e": -0.03, "back_bonds_an_atom": {"before": 6.9, "kept": 5.9, "broken": 0.2, "lost_in_the_exchange": 0.8, "new": {"O": 0.4}}, "kept_back_bonds": {"to": "O", "length_Å": [2.516, 2.529], "ICOHP_eV": [-3.09, -3.06], "ICOBI": [0.433, 0.438]}}], "broken_back_bonds_in_the_cell": 2}, "levels_eV": {"about": "The edges are the highest filled and lowest empty levels on the mesh, from the vacuum over the top face. The whole slab's are often states of its untreated back, so the upper half's take only levels with a third or more of their weight above about the starting slab's middle, and can jump by 1 eV or more as a level crosses that share. They are a thin slab's, which may be surface states, and aren't the bulk's ionisation energy or electron affinity.", "edges": {"r²SCAN+rVV10": {"before": {"whole_slab": [-4.64, -0.8], "upper_half": [-4.64, -0.8]}, "after": {"whole_slab": [-5.88, -1.78], "upper_half": [-5.88, -1.78]}}, "HSE06": {"before": {"whole_slab": [-5.26, -0.8], "upper_half": [-5.26, -0.8]}, "after": {"whole_slab": [-6.49, -1.39], "upper_half": [-6.49, -1.39]}}}, "rise_of_the_vacuum_level_over_the_held_atoms'_potential": {"r²SCAN+rVV10": 1.29, "RPBE": 1.27, "rev-vdW-DF2": 1.24, "HSE06": 1.29}}, "other_structures": {"others_that_r²SCAN+rVV10_relaxed_to_within_0.01_to_0.2_eV_a_cell": 0, "some_with_other_sites_or_bonds (which needn't be the next lowest)": [{"r²SCAN+rVV10_energy_above_this_one_eV_a_cell": 0.23, "added_atoms": "3 Br bonded to 3 La. Broken bonds of the surface's own: 1. New ones: 3."}, {"r²SCAN+rVV10_energy_above_this_one_eV_a_cell": 0.32, "added_atoms": "3 Br bonded to 3 La. Broken bonds of the surface's own: 0. New ones: 4."}]}, "structure": {"about": "Relaxed in r²SCAN+rVV10, in Cartesian Å, and without its 69 deepest atoms.", "cell": [[11.786, 0.0, 0.0], [-5.893, 10.207, 0.0], [0.0, 0.0, 32.0]], "added": ["Br -5.85 10.17 14.10", "Br 0.11 6.86 14.05", "Br 5.41 3.12 13.97"], "others": ["H -1.35 3.02 14.36", "H -4.03 7.51 14.31", "H 1.70 9.99 14.06", "H 3.68 6.69 14.05", "H 2.19 3.50 14.05", "H 4.14 0.15 14.04", "O -1.73 3.24 13.50", "O -3.98 7.05 13.46", "O 1.88 10.11 13.12", "O 3.83 6.77 13.10", "O 2.05 3.47 13.10", "O 4.05 0.03 13.09", "La 8.01 4.59 12.83", "La 9.72 1.14 12.00", "La -2.13 8.00 11.92", "La 5.86 7.80 11.92", "La -0.03 4.35 11.92", "La 2.13 1.22 11.80", "La 2.06 7.99 11.73", "La 3.77 4.71 11.65", "La 6.00 0.93 11.65", "O -2.01 5.64 11.62", "O 7.95 2.68 11.53", "O 6.31 5.43 11.48", "O 0.00 1.91 11.20", "O -4.23 9.25 11.19", "O 4.21 9.22 11.18", "O 1.50 5.82 11.10", "O -0.10 8.55 11.08", "H 6.15 3.71 10.78", "H 9.19 3.38 10.61", "H 7.55 6.20 10.59", "O 5.50 3.16 10.29"]}, "run_times": ["r²SCAN+rVV10 relaxation of the starting surface in our DFT code, with other functionals' single points, 2 runs (108 atoms): 783 to 1,994 s each on 16 vCPUs (AMD EPYC, Intel Xeon).", "r²SCAN+rVV10 relaxations of a gas in our DFT code, with other functionals' single points, 5 runs (2 to 3 atoms): 29 to 800 s each on 8 vCPUs (AMD EPYC).", "r²SCAN+rVV10 relaxations with the treatment undone, in our DFT code (108 atoms): 442 s on 16 vCPUs (AMD EPYC).", "HSE06 single points in our DFT code, from r²SCAN+rVV10's states (108 atoms): 1,208 s on 32 vCPUs (Intel Xeon).", "basin hopping on the learned potentials PET-MAD-XS and PET-MAD-S (1.6), 4 runs (105 atoms): 791 to 1,307 s each on 16 vCPUs (AMD EPYC, Intel Xeon).", "r²SCAN+rVV10 relaxations of a coverage's candidates in our DFT code, with other functionals' single points, 2 runs (105 atoms): 707 to 6,855 s each on 16 vCPUs (AMD EPYC, Intel Xeon 6975P-C).", "relaxations with a learned potential, and not DFT, 3 runs (105 atoms): 2 to 3 s each on one shared H100.", "a look for atoms to remove, on the learned potential PET-MAD-S (1.6): 3 s on 16 vCPUs (Intel Xeon).", "HSE06 single points in our DFT code, from r²SCAN+rVV10's states (105 atoms): 53 s on one H100."]}